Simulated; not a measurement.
{"material": "Al3Zr", "structure_type": "D023", "space_group": "I4/mmm (139)", "method": "Plane-wave PAW DFT, on a perfect, fully ordered crystal. r²SCAN, PBEsol and RPBE each relaxed it at 0 K within its space group, and searched its primitive cell for a lower electronic or magnetic state. Each keeps its own lattice. The main method is r²SCAN, whose lattice and moments any further method takes, with no such search. Spin–orbit coupling is left out unless it's named. Each film or square line is a flawless single crystal at 295 K, with the bulk's bands, and with walls that are assumed to scatter every electron diffusely. Grain boundaries, liners, surface states and confinement are left out, so the narrowest widths only show that model's limit. It's solved in the relaxation-time approximation, in which each state takes the transport time of the nearest patch of the Fermi surface in the bulk's full Boltzmann solution for scattering by phonons. A mean is over 192 evenly spread orientations, as for long grains in series.", "lab_check": "This model passed its lab check on elemental metals' films. With diffuse faces the main method differed from 16 measured rises in resistivity of thin single-crystal films, of 6 elemental metals and nearly all from one laboratory, by 39% on average (12 too low), where our limit for passing is 50%, and gave about half of the one magnet's. It differed from 12 less certain values by a factor of 1.5 on average. An earlier study of this model missed a stricter limit on more films. Lines are unchecked. No compound has a firm check.", "conventional_cell_by_method": {"r²SCAN": {"a_A": 4.0016, "c_A": 17.2244}, "PBEsol": {"a_A": 3.9855, "c_A": 17.174}, "RPBE": {"a_A": 4.0425, "c_A": 17.4326}}, "primitive_cell_in_r²SCAN": {"vectors_A": [[-2.0008, 2.0008, 8.6122], [2.0008, -2.0008, 8.6122], [2.0008, 2.0008, -8.6122]], "fractional_sites": [["Zr", 0.1187, 0.1187, 0.0], ["Zr", 0.8813, 0.8813, 0.0], ["Al", 0.0, 0.5, 0.5], ["Al", 0.5, 0.0, 0.5], ["Al", 0.25, 0.75, 0.5], ["Al", 0.75, 0.25, 0.5], ["Al", 0.3745, 0.3745, 0.0], ["Al", 0.6255, 0.6255, 0.0]]}, "largest_difference_from_a_fuller_solution_on_the_Cartesian_axes_at_5_to_20_nm_percent": {"r²SCAN": 1.7, "PBEsol": 2.0, "RPBE": 2.1, "r²SCAN with spin–orbit coupling": 1.2}, "widths_nm": [2, 3, 4, 5, 7, 10, 15, 20, 30, 50], "mean_resistivity_uohm_cm": {"r²SCAN": {"bulk": 11.0, "film": [53.7, 41.2, 34.5, 30.3, 25.2, 21.2, 17.9, 16.1, 14.3, 12.9], "line": [116.0, 81.4, 64.0, 53.5, 41.4, 32.2, 25.0, 21.4, 17.7, 14.8]}, "PBEsol": {"bulk": 10.8, "film": [53.3, 40.8, 34.2, 30.0, 25.0, 21.0, 17.7, 15.9, 14.2, 12.7], "line": [115.0, 81.0, 63.6, 53.2, 41.1, 32.0, 24.8, 21.1, 17.5, 14.6]}, "RPBE": {"bulk": 12.0, "film": [56.4, 43.4, 36.4, 32.0, 26.8, 22.6, 19.1, 17.3, 15.5, 14.0], "line": [120.0, 84.5, 66.6, 55.8, 43.3, 33.8, 26.4, 22.6, 18.9, 16.0]}, "r²SCAN with spin–orbit coupling": {"bulk": 11.0, "film": [53.9, 41.3, 34.6, 30.4, 25.3, 21.3, 18.0, 16.2, 14.4, 13.0], "line": [116.0, 81.6, 64.2, 53.7, 41.5, 32.3, 25.1, 21.4, 17.8, 14.9]}}, "least_and_most_of_the_orientations_tried_in_r²SCAN_uohm_cm": {"film": {"5 nm": [17.8, 54.6], "10 nm": [13.8, 36.5], "20 nm": [11.3, 26.2]}, "line": {"5 nm": [28.9, 92.4], "10 nm": [19.8, 54.5], "20 nm": [14.5, 35.1]}}, "by_top_face_in_r²SCAN_uohm_cm": {"(001), with the current along [100]": {"film": {"5 nm": 17.8, "10 nm": 13.8, "20 nm": 11.3}, "line": {"5 nm": 40.0, "10 nm": 24.1, "20 nm": 16.0}}, "(001), with the current at right angles to [100]": {"film": {"5 nm": 17.8, "10 nm": 13.8, "20 nm": 11.3}, "line": {"5 nm": 40.0, "10 nm": 24.1, "20 nm": 16.0}}, "(100), with the current along [010]": {"film": {"5 nm": 22.0, "10 nm": 15.9, "20 nm": 12.3}, "line": {"5 nm": 40.0, "10 nm": 24.1, "20 nm": 16.0}}, "(100), with the current at right angles to [010]": {"film": {"5 nm": 41.8, "10 nm": 30.9, "20 nm": 24.1}, "line": {"5 nm": 90.6, "10 nm": 53.7, "20 nm": 34.5}}, "(110), with the current along [1-10]": {"film": {"5 nm": 20.9, "10 nm": 15.5, "20 nm": 12.2}, "line": {"5 nm": 28.9, "10 nm": 19.8, "20 nm": 14.5}}, "(110), with the current at right angles to [1-10]": {"film": {"5 nm": 54.6, "10 nm": 36.5, "20 nm": 26.2}, "line": {"5 nm": 91.8, "10 nm": 54.5, "20 nm": 35.1}}, "(101), with the current along [010]": {"film": {"5 nm": 23.3, "10 nm": 16.4, "20 nm": 12.5}, "line": {"5 nm": 40.3, "10 nm": 24.3, "20 nm": 16.1}}, "(101), with the current at right angles to [010]": {"film": {"5 nm": 45.8, "10 nm": 31.7, "20 nm": 23.9}, "line": {"5 nm": 90.2, "10 nm": 52.7, "20 nm": 33.6}}, "(111), with the current along [1-10]": {"film": {"5 nm": 20.8, "10 nm": 15.5, "20 nm": 12.2}, "line": {"5 nm": 28.9, "10 nm": 19.9, "20 nm": 14.5}}, "(111), with the current at right angles to [1-10]": {"film": {"5 nm": 53.6, "10 nm": 35.6, "20 nm": 25.7}, "line": {"5 nm": 92.4, "10 nm": 54.1, "20 nm": 34.6}}}, "mean_resistivity_of_a_10_nm_line": {"range_across_methods_as_percent_of_their_mean": 5.7, "over_copper's_in_the_same_functional": {"r²SCAN": 3.97, "PBEsol": 3.98, "RPBE": 3.9, "r²SCAN with spin–orbit coupling": 3.98}}, "mean_resistivity_of_a_5_nm_line": {"range_across_methods_as_percent_of_their_mean": 4.8, "over_copper's_in_the_same_functional": {"r²SCAN": 3.69, "PBEsol": 3.71, "RPBE": 3.61, "r²SCAN with spin–orbit coupling": 3.7}}, "run_times": ["r²SCAN relaxation of the crystal, with a search for lower electronic states, in the DFT code (8 atoms): 38 s on one H200.", "PBEsol relaxation of the crystal, with a search for lower electronic states, in the DFT code (8 atoms): 242 s on 32 vCPUs (AMD EPYC).", "RPBE relaxation of the crystal, with a search for lower electronic states, in the DFT code (8 atoms): 169 s on 32 vCPUs (AMD EPYC).", "r²SCAN phonons and phonon-limited resistivity, in the DFT code (8 atoms): 2,783 s on 32 vCPUs (AMD EPYC).", "PBEsol phonons and phonon-limited resistivity, in the DFT code (8 atoms): 1,192 s on 32 vCPUs (AMD EPYC).", "RPBE phonons and phonon-limited resistivity, in the DFT code (8 atoms): 1,938 s on 32 vCPUs (AMD EPYC).", "phonons and phonon-limited resistivity in the DFT code, with no result as it passed its time limit: 18,004 s on 32 vCPUs (AMD EPYC).", "r²SCAN with spin–orbit coupling phonons and phonon-limited resistivity, in the DFT code (8 atoms): 597 s on one H200."]}